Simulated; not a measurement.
{"formula": "Li2Ba2SbAs", "space_group": "P-6m2", "property": "point defect", "of": {"defect": "La on Ba's site"}, "method": {"name": "r²SCAN+rVV10 supercell at one k-point, searched from several starting structures in PBEsol, corrected for its size, and set against HSE06's band edges", "program": "VASP 6.6.1, with our DFT code for the band edges and the permittivity, and pydefect 0.10.1 for the correction"}, "notes": ["Charges from +1 to −1 were calculated, in a supercell of 48 atoms whose images lie 9.5 Å apart. There, at one mean-value k-point, away from Γ, VASP relaxed ten defect structures with PBEsol, and then, with r²SCAN+rVV10, the best at each charge that the defect held. A relaxation stops, often at its first step in the second functional, once it is predicted to gain under 4 meV more in the first or 8 meV in the second, and that gain is counted. One that runs out of steps may have up to 50 meV left. The size correction (after Kumagai and Oba) uses a static permittivity of 17 to 29 by axis.", "Where La has a partly filled d or f shell, its levels are less sure, since r²SCAN misplaces such a shell.", "Only the nearest neighbours are listed, so longer bonds may be left out.", "The remaining notes are on the crystal's structure and ground state.", "Without spin–orbit coupling, a narrow gap in r²SCAN+rVV10 of a compound of Sb, Te, Hg or Tl can be too wide as well as too narrow.", "With spin–orbit coupling a gap in r²SCAN+rVV10 is usually too narrow, so it needn't be nearer the real one than the gap without."], "caution": "Some of these results are doubtful; see the notes after them.", "values": {"host_band_gap_eV": 1.34, "stable_charges": [1, 0], "further_charges_may_be_stable": true, "transition_levels": [{"charges": "+1/0", "above_valence_band_eV": null, "below_conduction_band_eV": null}], "formation_energy_with_fermi_level_at_valence_band_top_eV": {"+1": -0.58, "0": null, "-1": 2.31}, "formation_energy_with_fermi_level_in_mid_gap_eV": 0.09, "growth_for_these_energies": {"favours_the_defect": "most", "chemical_potentials_from_elements_at_0_K_eV": {"La": -0.15, "Ba": 0.0}, "in_equilibrium_with": ["the phases into which the crystal would decompose, in its place", "solid LiBaAs (structure by analogy)", "solid LiLaAs from Alexandria"]}, "unpaired_electrons": {"+1": 0, "0": 1}}, "structure": {"cell": {"a": 4.76, "c": 8.955}, "sites": [["Li", "1a", 0, 0, 0], ["Li", "1d", "1/3", "2/3", 0.5], ["Ba", "2i", "2/3", "1/3", 0.2402], ["Sb", "1b", 0, 0, 0.5], ["As", "1c", "1/3", "2/3", 0]], "relaxed_in": "r²SCAN+rVV10", "starting_structure": "a calculated one from the Open Quantum Materials Database"}, "ground_state": {"method": "r²SCAN+rVV10", "program": "our DFT code", "energy_above_hull_meV_per_atom": 14, "magnetic_order": "none"}, "notes_on_the_results": {"notes": ["Aligned by the mean electrostatic potential, HSE06's valence-band top lies 0.20 eV below r²SCAN+rVV10's, and its conduction-band bottom 0.12 eV above r²SCAN+rVV10's, whose gap is 1.03 eV with the supercell's settings. These values leave out spin–orbit coupling, which narrows the ground state's gap by 0.16 eV. Unless it is said below, a deep level stays put while those edges move, so its depth changes by that edge's shift.", "It isn't known whether the defect can turn negative.", "At a charge of +1, it has 3 As at 3.28 Å, 6 Li at 3.42 to 3.57 Å, 3 Sb at 3.46 to 3.49 Å and 2 Ba at 4.28 to 4.66 Å, where Ba had 6 Li at 3.49 to 3.60 Å, 3 As at 3.49 Å, 3 Sb at 3.60 Å and 2 Ba at 4.30 to 4.65 Å. At a charge of 0 the defect has the localised electron. 39% of its orbital is on one La, with 11% on one Ba, 4.7 Å away. The La's 3 bonds to As, of 3.28 Å, change by between −0.02 and +0.10 Å, and its 3 bonds to Sb, of 3.46 to 3.49 Å, change by between −0.03 and +0.02 Å.", "These energies put the crystal 14 meV per atom above its competing phases of other formulas, which is within the functional's error, so it is taken as level with them, which narrows the chemical potentials' range or fixes them.", "These further numbers aren't settled. The distortion that traps the electron costs 0.17 eV, so that its light would peak at 1.10 eV.", "At a charge of 0 the electron settles on La, whose empty 4f levels r²SCAN puts too low, so that charge's energy and levels aren't settled.", "These numbers aren't settled, and are only for information. With the Fermi level at the valence-band top, the formation energy came out at 0.68 eV at a charge of 0. A localised carrier's energy is from an orbital of the distorted cell without it, and moves with its band edge from r²SCAN to HSE06. Counted from the valence-band top, the runs put the level (+1/0) at 1.27 eV.", "With the Fermi level less than 0.58 eV above the valence-band top its energy is below zero, so it would form until it had pushed the Fermi level back."], "on_the_method": {"known_error": "Twenty donors' levels were 0.15 eV from measured ones on average, but the seven deeper than 0.1 eV were 0.4 off and the worst 1.4; formation energies were 0.5 eV off for Schottky and Frenkel pairs, nearly all in halides, and a like calculation of neutral oxygen vacancies was 0.8 eV off."}}, "run_times": {"this_property": ["Our DFT code, r²SCAN single point, 2 runs (6 atoms): 8 s (75 k-points) and 16 s (320 k-points) on 4 vCPUs (Intel Xeon).", "Our DFT code, r²SCAN single point with band energies, 3 runs (6 atoms): from 9 s (75 k-points, bands at 18 k-points) to 17 s (75 k-points, bands at 56 k-points) on 4 vCPUs (Intel Xeon), summing to 39 s.", "Our DFT code, HSE06 single point with band energies (6 atoms, 108 k-points, bands at 1 k-point): 53 s on 16 vCPUs (Intel Xeon).", "Our DFT code, r²SCAN DFPT Γ-point phonons, permittivity and Born charges with their ground state (6 atoms, 196 k-points, further k-points of its own for the field's response): 49 s on 16 vCPUs (Intel Xeon).", "pydefect, finite-size charge corrections, 16 runs: 2 to 3 s each on 4 vCPUs, summing to 35 s.", "Its runs, timed or not, include those on the perfect crystal, and any on an element, but not those behind its hull of competing phases."]}}